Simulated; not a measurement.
{"formula": "RbCuNpS3", "space_group": "Cmcm", "property": "Bader charges", "method": {"name": "r²SCAN, with Bader's analysis of the density", "program": "our DFT code", "known_error": "In our tests on over 100 crystals, our DFT code's and VASP's mean charges of an element differed by 0.01 e in the median, and by about 0.3 e at most, in perchlorates, where our DFT code's match a calculation with all the electrons."}, "notes": ["A Bader charge is not an oxidation state: in a salt it's usually smaller, and in an alloy it also counts how the atoms share the space.", "Our own script averages the atoms' charges, and gives any maximum of the density on a bond between two like atoms of a non-metal or metalloid to those atoms.", "The values leave out spin–orbit coupling.", "The remaining notes are on the crystal's structure and ground state.", "A partly filled 5f shell has several states in r²SCAN, and a calculation can end in one that is up to 0.1 eV per atom above the lowest, with another gap and another ranking of the magnetic orders.", "The ground state's moments on neptunium are the spins alone, without the orbital moments that spin–orbit coupling brings. The real moments on neptunium, and their order, may be quite different, or they may vanish.", "r²SCAN puts the filled 5f levels of neptunium too high and the empty ones too low, so the real gap may be much wider than r²SCAN's.", "r²SCAN can choose the wrong magnetic order, or give one to a crystal that really has none."], "caution": "The crystal's structure or ground state is in some doubt; see the notes after the results.", "values": {"mean_charges_e": {"Rb": 0.84, "Cu": 0.46, "Np": 2.0, "S": -1.1}, "mean_basin_volumes_Å3": {"Rb": 27.8, "Cu": 13.4, "Np": 18.9, "S": 30.0}}, "structure": {"cell": {"a": 3.998, "b": 14.558, "c": 10.321}, "sites": [["Rb", "4c", 0, 0.2587, 0.25], ["Cu", "4c", 0, 0.5343, 0.25], ["Np", "4a", 0, 0, 0], ["S", "4c", 0, 0.9444, 0.25], ["S", "8f", 0, 0.3819, 0.5621]], "relaxed_in": "r²SCAN", "starting_structure": "a measured one from the Crystallography Open Database"}, "ground_state": {"method": "r²SCAN", "program": "our DFT code", "energy_above_hull_meV_per_atom": 0, "magnetic_order": "ferromagnetic", "kind_of_order_is_decided_in_this_method": false}, "notes_on_the_results": {"notes": ["The remaining notes are on the crystal's structure and ground state.", "The magnetic order is undecided, since the states that were compared may fill their orbitals differently.", "An earlier run with moments ended about 32 meV per atom below the ground state that is given, in a state of the electrons that the final runs didn't find again. So the crystal's energy is probably too high by about that, and the differences between its magnetic orders are in doubt."]}, "run_times": {"this_property": ["Our DFT code, r²SCAN single point with Bader charges (12 atoms, 144 k-points, spin-polarised): 2.3 min on 16 vCPUs (AMD EPYC)."]}}